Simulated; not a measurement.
{"formula": "C13H14N2O2S", "space_group": "P2_1", "property": "band gap", "method": {"name": "HSE06, without phonons or spin–orbit coupling, but for the values that name the coupling", "program": "dft", "known_error": "In our tests on crystals of molecules or rare-gas atoms, HSE06's gap was 2 to 4.6 eV narrower than our G₀W₀'s and 3.8 narrower than one measured band gap, though 0.3 above one edge of absorption."}, "notes": ["Coordinates of k are in the reciprocal axes of the conventional cell."], "values": {"band_gap_eV": 4.19, "gap_type": "indirect", "valence_top_at": "zone-boundary point k = (0, 0, 0.5)", "conduction_bottom_at": "zone-boundary point k = (0.5, 0, −0.5)", "least_direct_gap_eV": 4.23, "least_direct_gap_at": "zone-boundary point k = (0.5, 0, −0.5)", "band_gap_with_spin_orbit_eV": 4.19}, "structure": {"cell": {"a": 8.119, "b": 5.537, "c": 13.65, "beta": 102.09}, "sites": [["C", "2a", 0.0031, 0.0138, 0.3169], ["C", "2a", 0.0175, 0.2343, 0.3667], ["C", "2a", 0.0734, 0.0946, 0.1273], ["C", "2a", 0.1006, 0.7934, 0.577], ["C", "2a", 0.1281, 0.3549, 0.6784], ["C", "2a", 0.1568, 1, 0.0484], ["C", "2a", 0.2324, 0.6368, 0.5701], ["C", "2a", 0.2444, 0.417, 0.6214], ["C", "2a", 0.2529, 0.1377, 0.0029], ["C", "2a", 0.3595, 0.7054, 0.51], ["C", "2a", 0.4071, 0.8214, 0.8222], ["C", "2a", 0.4382, 0.1891, 0.884], ["C", "2a", 0.4896, 0.0423, 0.815], ["H", "2a", 0.0629, 0.5647, 0.8892], ["H", "2a", 0.0903, 0.9642, 0.5376], ["H", "2a", 0.0967, 0.2864, 0.1436], ["H", "2a", 0.1184, 0.3578, 0.3606], ["H", "2a", 0.1375, 0.1849, 0.7184], ["H", "2a", 0.138, 0.8114, 0.0283], ["H", "2a", 0.2787, 0.3263, 0.0217], ["H", "2a", 0.3361, 0.8859, 0.4785], ["H", "2a", 0.3476, 0.2948, 0.6179], ["H", "2a", 0.3572, 0.5804, 0.4476], ["H", "2a", 0.4143, 0.6581, 0.7802], ["H", "2a", 0.4238, 0.586, 0.2323], ["H", "2a", 0.4864, 0.6981, 0.5567], ["H", "2a", 0.4663, 0.374, 0.906], ["O", "2a", 0.1336, 0.6794, 0.2229], ["O", "2a", 0.3135, 0.032, 0.2891], ["N", "2a", 0.312, 0.8281, 0.8906], ["N", "2a", 0.3318, 0.0563, 0.9278], ["S", "2a", 0.1494, 0.9364, 0.2432]], "relaxed_in": "r²SCAN+rVV10", "starting_structure": "a measured one from the Crystallography Open Database"}, "ground_state": {"method": "r²SCAN+rVV10", "program": "dft", "energy_above_hull_meV_per_atom": 246, "band_gap_eV": 3.39, "magnetic_order": "none"}, "notes_on_the_results": {"notes": ["Spin–orbit coupling doesn't change the gap in r²SCAN on this structure, and so is taken not to change HSE06's.", "The remaining notes are on the crystal's structure and ground state.", "Its volume ends 8% smaller than in the measured structure from which it began. The calculation leaves out thermal and zero-point expansion."]}, "run_times": {"this_property": ["HSE06 single point with band energies (64 atoms, 12 k-points, bands at 6 k-points): 30 s on 16 vCPUs (AMD EPYC).", "r²SCAN single point, 2 runs (64 atoms): 14 s (18 k-points) and 24 s (72 k-points) on 16 vCPUs (AMD EPYC).", "r²SCAN single point with band energies, 2 runs (64 atoms, 18 k-points): 24 s (bands at 26 k-points) and 37 s (bands at 61 k-points) on 16 vCPUs (AMD EPYC).", "r²SCAN+SOC single point with band energies (64 atoms, 18 k-points, with a search for the band edges over many further k-points): 2.8 min on 16 vCPUs (AMD EPYC).", "Together these used 79 vCPU-minutes.", "Of these, the runs added for a study of the band edges with spin–orbit coupling (methods run: r²SCAN, r²SCAN+SOC) used 71 vCPU-minutes.", "A calculation may also rest on runs that weren't added for it."]}}